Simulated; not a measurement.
{"formula": "GaPO4", "space_group": "C222_1", "property": "surface energy and band edges", "of": {"face": "(0 0 1)", "termination": "half a plane of Ga, with O at 0.46 Å beneath it as cut"}, "method": {"name": "r²SCAN on a slab, with HSE06 for the band edges that are marked so", "program": "dft", "known_error": "In our tests on ten faces, ionisation energies were on average 0.4 eV off in HSE06 and 0.8 in r²SCAN, and up to 1.1 and 1.7 too low (MgO), and seven faces' affinities 0.3 and 0.4 eV off on average, and up to 0.9 and 1.2; the surface energy is untested."}, "notes": ["The cut parts groups that share a corner in the crystal, and leaves the bridging O on only one of them. Such a face may bond again in a way that wasn't found, and lie much lower.", "The band edges are the crystal's own, and leave out the face's states in the gap.", "The cut leaves half of one plane on each side, and a face that ends in a whole plane can have very different values.", "The cut breaks 8.2 Ga–O (1.82 Å) bonds per nm², for the two new faces together.", "The slab is bare and stoichiometric. A learned potential (PET-OMat) chose its cut and starting positions, from which r²SCAN relaxed it, with its middle held. A reconstruction may have been missed.", "The remaining notes are on the crystal's structure and ground state.", "A real form can lie above another if it is made at high pressure or temperature. DFT can also misrank two forms, as r²SCAN puts rutile above anatase, and hcp Co above bcc.", "The gap in r²SCAN is typically 20 to 30% too narrow, by our tests."], "caution": "Some of these results are doubtful; see the notes after them.", "structure": {"cell": {"a": 6.963, "b": 6.986, "c": 6.887}, "sites": [["Ga", "4a", 0.1842, 0, 0], ["P", "4b", 0, 0.3198, 0.25], ["O", "8c", 0.0272, 0.1984, 0.0664], ["O", "8c", 0.1773, 0.4463, 0.2827]], "relaxed_in": "r²SCAN", "starting_structure": "a measured one from the Crystallography Open Database", "slab": {"atoms": 72, "thickness_A": 20.7, "surface_cell": {"a": 6.96, "b": 6.99, "gamma": 90.0}}}, "values": {"surface_energy_J_per_m2": 1.34, "ionisation_energy_eV": 8.81, "electron_affinity_eV": 3.45, "ionisation_energy_hse06_eV": 9.7, "electron_affinity_hse06_eV": 3.08, "gap_at_face_eV": 4.2, "filled_surface_states_above_valence_top_eV": 0.66, "empty_surface_states_below_conduction_bottom_eV": 0.5, "tensile_surface_stress_averaged_over_directions_N_per_m": -1.0, "outer_atoms_move_out_from_slab_middle_A": {"Ga": -1.08}}, "ground_state": {"method": "r²SCAN", "program": "dft", "energy_above_hull_meV_per_atom": 8, "magnetic_order": "none"}, "notes_on_the_results": {"notes": ["Relaxing moves O atoms by up to 1.7 Å, so the values are of a face that has rearranged, and may no longer end as it was cut.", "The remaining notes are on the crystal's structure and ground state.", "The crystal lies 8 meV per atom above another structure of this formula, a measured one (COD 1518035) in space group P3_121."]}, "run_times": {"this_property": ["The learned potential PET-OMat, first guess at the structure, which DFT may not use (12 atoms): 10 s on 4 vCPUs (Intel Xeon).", "The learned potential PET-OMat, screening and relaxations of candidate slabs, 3 runs (at most 128 atoms): from 2.0 min (1 face) to 9.1 min (12 faces) on 16 vCPUs (Intel Xeon), summing to 13 min.", "r²SCAN relaxation in a fixed cell (60 atoms, 6 k-points, cell with vacuum, 5 steps): 21 s on 16 vCPUs (AMD EPYC).", "r²SCAN relaxation in a fixed cell (36 atoms, 12 k-points, cell with vacuum, 12 steps): 5 s on one H100 GPU.", "r²SCAN single point, 4 runs: from 6 s (12 atoms, 75 k-points) to 58 s (60 atoms, 9 k-points, cell with vacuum) on 4 vCPUs, summing to 1.7 min.", "r²SCAN relaxation in a fixed cell, 4 runs (cell with vacuum): from 21 s (48 atoms, 9 k-points, 8 steps) to 89 s (72 atoms, 9 k-points, 17 steps) on 16 vCPUs, summing to 3.8 min.", "r²SCAN single point, 5 runs (cell with vacuum): from 21 s (72 atoms, 9 k-points) to 48 s (96 atoms, 9 k-points) on 16 vCPUs (Intel Xeon), summing to 2.4 min.", "r²SCAN single point, 3 runs: from 39 s (24 atoms, 36 k-points) to 78 s (48 atoms, 4 k-points, cell with vacuum) on 4 vCPUs (Intel Xeon), summing to 3.0 min.", "r²SCAN single point with band energies, 3 runs (cell with vacuum): from 96 s (72 atoms, 9 k-points, bands at 16 k-points) to 2.3 min (96 atoms, 9 k-points, bands at 14 k-points) on 16 vCPUs (Intel Xeon), summing to 5.5 min.", "r²SCAN single point with band energies, 2 runs (12 atoms, bands at 1 k-point): 4 s (32 k-points) and 4 s (45 k-points) on 4 vCPUs (AMD EPYC).", "HSE06 single point with band energies (12 atoms, 32 k-points, bands at 1 k-point): 19 s on 16 vCPUs (AMD EPYC).", "HSE06 single point, 3 runs (cell with vacuum): from 35 s (48 atoms, 4 k-points) to 1.7 min (60 atoms, 4 k-points) on 16 vCPUs, summing to 3.6 min.", "Together these used 8.1 vCPU-hours and 5 s of an H100.", "These runs were for 3 cuts of its faces together."]}}